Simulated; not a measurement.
{"formula": "GeSiSe3", "space_group": "C2/m", "property": "point defect", "of": {"defect": "interstitial H"}, "method": {"name": "HSE06 supercell at one k-point, with the atoms held where r²SCAN+rVV10 left them after a search in PBEsol, and corrected for its size", "program": "VASP 6.6.1, with our DFT code for the band gap and the permittivities, and pydefect 0.10.1 for the correction", "known_error": "Hydrogen's levels were 0.09 eV from measured ones on average in eight semiconductors."}, "notes": ["Charges from +1 to −1 were calculated, in a supercell of 50 atoms whose images lie 10.9 Å apart. There, at one mean-value k-point, away from Γ, VASP relaxed eleven defect structures with PBEsol, and then, with r²SCAN+rVV10, the best at each charge that the defect held. A relaxation stops, often at its first step in the second functional, once it is predicted to gain under 4 meV more in the first or 8 meV in the second, and that gain is counted. One that runs out of steps may have up to 50 meV left. The size correction (after Kumagai and Oba) uses a static permittivity of 7.3 to 11.8 by axis.", "Only its likeliest places were calculated, so a lower one may have been missed. Only the nearest neighbours are listed, so longer bonds may be left out."], "caution": "The crystal's structure or ground state is in some doubt; see the notes after the results.", "structure": {"cell": {"a": 11.943, "b": 3.627, "c": 11.646, "beta": 91.08}, "sites": [["Ge", "4i", 0.101, 0, 0.1245], ["Si", "4i", 0.3911, 0, 0.296], ["Se", "4i", 0.1478, 0, 0.5868], ["Se", "4i", 0.312, 0, 0.1205], ["Se", "4i", 0.4155, 0, 0.7193]], "relaxed_in": "r²SCAN+rVV10", "starting_structure": "a calculated one from the Alexandria database"}, "values": {"host_band_gap_eV": 1.54, "stable_charges": [1, -1], "transition_levels": [{"charges": "+1/-1", "above_valence_band_eV": 0.94, "below_conduction_band_eV": 0.6}]}, "ground_state": {"method": "r²SCAN+rVV10", "program": "our DFT code", "energy_above_hull_meV_per_atom": 63, "magnetic_order": "none"}, "notes_on_the_results": {"notes": ["VASP then ran HSE06 on three of the defect's structures and on the perfect cell, with the atoms held. Those are the states that were stable in r²SCAN or might become so, and the hybrid hasn't tested any other charge. The valence-band top is the perfect cell's highest level, moved by r²SCAN's step from its k-point to the true top, and the gap of 1.5 eV is HSE06's by our DFT code.", "As the Fermi level rises through the gap, the defect's charge goes from +1 to −1. (+1/−1) lies 0.94 eV above the valence-band top and 0.60 eV below the conduction-band bottom. It takes more than one electron at once (negative U), and there the charge 0 lies 0.22 eV higher.", "Counting from the valence-band top, the study from r²SCAN+rVV10's energies, in the same gap, has (+1/−1) at 0.88 eV.", "At a charge of +1, it has 2 Se at 1.66 to 1.91 Å. At a charge of −1, it has 1 Si at 1.60 Å and 1 Ge at 1.91 Å.", "The remaining notes are on the crystal's structure and ground state.", "At its size, the gap in r²SCAN+rVV10 is typically 20 to 40% too narrow, by our tests, and can be under half the real one."]}, "run_times": {"this_property": ["Our DFT code, r²SCAN single point, 2 runs (10 atoms): 9 s (48 k-points) and 18 s (160 k-points) on 4 vCPUs (Intel Xeon 6975P-C).", "Our DFT code, r²SCAN single point with band energies, 3 runs (10 atoms, 48 k-points): from 9 s (bands at 10 k-points) to 17 s (bands at 31 k-points) on 4 vCPUs (Intel Xeon), summing to 42 s.", "Our DFT code, HSE06 single point with band energies (10 atoms, 96 k-points, bands at 2 k-points): 35 min on 16 vCPUs (AMD EPYC).", "Our DFT code, r²SCAN single point with band energies (10 atoms, 96 k-points, bands at 4 k-points): 15 s on 4 vCPUs (AMD EPYC).", "Our DFT code, r²SCAN DFPT Γ-point phonons, permittivity and Born charges with their ground state (10 atoms, 96 k-points, 324-point k-mesh for the density and further k-points of its own for the field's response): 1.9 min on 16 vCPUs (AMD EPYC).", "pydefect, finite-size charge corrections, 13 runs: 2 to 4 s each on 4 vCPUs (AMD EPYC), summing to 38 s.", "Its runs, timed or not, include those on the perfect crystal, and the semilocal search for the defect's structures."]}}